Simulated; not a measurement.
{"series": "Core levels of the products of the adsorption of the chlorosilanes on Mo(110), with half a layer of O in threefold hollows (2×1)", "what_changes": "the number of Cl", "about": "These values are gathered from the members' own records, and the series may have further members that aren't given here. A pair of members is compared in the methods that have both. The methods disagree on it if two put it in opposite orders, each by more than any stated margin, and it's otherwise too close to tell if one is within that margin. Signs are counted likewise. A percentage is null where the mean size is within the margin. Agreement between methods doesn't show that they're right.", "quantities": [{"quantity": "Si 2p3/2 binding energy from the Fermi level, in eV", "methods_and_checks": ["Plane-wave PAW DFT in VASP 6.6.1, as the difference of total energies with and without a core hole, corrected on a surface for the hole's periodic images. Each functional takes the same structure, which r²SCAN+rVV10 in our DFT code relaxed, mostly from a learned potential's proposal. Each element's binding energies are tied to one measured line, so the functionals' agreement on their size shows little, and it's their changes between members that test them. The runs have a frozen core, and on our test molecules r²SCAN's 2p shifts of Al, Si, P and S were on average 6 to 7% larger than all-electron PySCF's, by up to 0.6 eV, and some metals' were off by as large a share or more. A small shift whose initial- and final-state parts nearly cancel can be off by a larger one. A member with unlike atoms of an element gives the sort that its note names. Unless the quantity names an element, that atom can be of another element from one member to the next, as the one that binds comes first. Outside metals each face has its own zero, its vacuum level, so a change of binding energy between faces includes that of their potentials, and spectra wouldn't show it as it stands. Members can differ in their site and coverage, and their own records have the known errors."], "members": [{"member": "SiH4", "note": "2p3/2 of Si in SiH3, bonded to 3 H, and to O of the surface; its sort is unchecked against measurements", "r²SCAN": 101.36, "RPBE": 101.35, "PBEsol": 101.22}, {"member": "SiH2Cl2", "note": "2p3/2 of Si in ClH2Si, bonded to 2 H and Cl, and to O of the surface; its sort is unchecked against measurements", "r²SCAN": 102.2, "RPBE": 102.12, "PBEsol": 102.03}, {"member": "SiHCl3", "note": "2p3/2 of Si in Cl2HSi, bonded to H and 2 Cl, and to O of the surface; its sort is unchecked against measurements", "r²SCAN": 102.85, "RPBE": 102.71, "PBEsol": 102.64}, {"member": "SiCl4", "note": "2p3/2 of Si in Cl3Si, bonded to 3 Cl, and to O of the surface; its sort is unchecked against measurements", "r²SCAN": 103.42, "RPBE": 103.19, "PBEsol": 103.15}], "agreement": {"margin": 0.1, "all methods": {"on_each_member's_sign": {"agree": 4, "disagree": 0}, "on_each_pair's_order": {"agree": 6, "disagree": 0}}, "RPBE against r²SCAN": {"on_each_member's_sign": {"agree": 4, "disagree": 0}, "on_each_pair's_order": {"agree": 6, "disagree": 0}, "mean_difference": -0.115, "mean_absolute_difference_as_percent_of_the_mean_size": 0.1, "mean_absolute_difference_in_changes_between_members_as_percent_of_their_mean_size": 10.5}, "PBEsol against r²SCAN": {"on_each_member's_sign": {"agree": 4, "disagree": 0}, "on_each_pair's_order": {"agree": 6, "disagree": 0}, "mean_difference": -0.197, "mean_absolute_difference_as_percent_of_the_mean_size": 0.2, "mean_absolute_difference_in_changes_between_members_as_percent_of_their_mean_size": 6.3}}}, {"quantity": "shift of the named atom's line from the free molecule's, in eV", "methods_and_checks": ["Plane-wave PAW DFT in VASP 6.6.1, as the difference of total energies with and without a core hole, corrected on a surface for the hole's periodic images. Each functional takes the same structure, which r²SCAN+rVV10 in our DFT code relaxed, mostly from a learned potential's proposal. Each element's binding energies are tied to one measured line, so the functionals' agreement on their size shows little, and it's their changes between members that test them. The runs have a frozen core, and on our test molecules r²SCAN's 2p shifts of Al, Si, P and S were on average 6 to 7% larger than all-electron PySCF's, by up to 0.6 eV, and some metals' were off by as large a share or more. A small shift whose initial- and final-state parts nearly cancel can be off by a larger one. A member with unlike atoms of an element gives the sort that its note names. Unless the quantity names an element, that atom can be of another element from one member to the next, as the one that binds comes first. Outside metals each face has its own zero, its vacuum level, so a change of binding energy between faces includes that of their potentials, and spectra wouldn't show it as it stands. Members can differ in their site and coverage, and their own records have the known errors."], "members": [{"member": "SiH4", "note": "2p3/2 of Si in SiH3, bonded to 3 H, and to O of the surface; counted from free SiH4's Si bonded to 4 H; its sort is unchecked against measurements", "r²SCAN": -0.65, "RPBE": -0.85, "PBEsol": -0.73}, {"member": "SiH2Cl2", "note": "2p3/2 of Si in ClH2Si, bonded to 2 H and Cl, and to O of the surface; counted from free SiH2Cl2's Si bonded to 2 H and 2 Cl; its sort is unchecked against measurements", "r²SCAN": -1.55, "RPBE": -1.67, "PBEsol": -1.56}, {"member": "SiHCl3", "note": "2p3/2 of Si in Cl2HSi, bonded to H and 2 Cl, and to O of the surface; counted from free SiHCl3's Si bonded to H and 3 Cl; its sort is unchecked against measurements", "r²SCAN": -1.6, "RPBE": -1.71, "PBEsol": -1.59}, {"member": "SiCl4", "note": "2p3/2 of Si in Cl3Si, bonded to 3 Cl, and to O of the surface; counted from free SiCl4's Si bonded to 4 Cl; its sort is unchecked against measurements", "r²SCAN": -1.69, "RPBE": -1.82, "PBEsol": -1.68}], "agreement": {"margin": 0.1, "all methods": {"on_each_member's_sign": {"agree": 4, "disagree": 0}, "on_each_pair's_order": {"agree": 4, "disagree": 0, "too_close_to_tell": 2}}, "RPBE against r²SCAN": {"on_each_member's_sign": {"agree": 4, "disagree": 0}, "on_each_pair's_order": {"agree": 4, "disagree": 0, "too_close_to_tell": 2}, "mean_difference": -0.14, "mean_absolute_difference_as_percent_of_the_mean_size": 10.2, "mean_absolute_difference_in_changes_between_members_as_percent_of_their_mean_size": 8.8}, "PBEsol against r²SCAN": {"on_each_member's_sign": {"agree": 4, "disagree": 0}, "on_each_pair's_order": {"agree": 4, "disagree": 0, "too_close_to_tell": 2}, "mean_difference": -0.0175, "mean_absolute_difference_as_percent_of_the_mean_size": 2.0, "mean_absolute_difference_in_changes_between_members_as_percent_of_their_mean_size": 9.1}}}, {"quantity": "shift from the substrate's own line, of a surface atom that the species has changed, in eV", "methods_and_checks": ["Plane-wave PAW DFT in VASP 6.6.1, as the difference of total energies with and without a core hole, corrected on a surface for the hole's periodic images. Each functional takes the same structure, which r²SCAN+rVV10 in our DFT code relaxed, mostly from a learned potential's proposal. Each element's binding energies are tied to one measured line, so the functionals' agreement on their size shows little, and it's their changes between members that test them. The runs have a frozen core, and on our test molecules r²SCAN's 2p shifts of Al, Si, P and S were on average 6 to 7% larger than all-electron PySCF's, by up to 0.6 eV, and some metals' were off by as large a share or more. A small shift whose initial- and final-state parts nearly cancel can be off by a larger one. A member with unlike atoms of an element gives the sort that its note names. Unless the quantity names an element, that atom can be of another element from one member to the next, as the one that binds comes first. Outside metals each face has its own zero, its vacuum level, so a change of binding energy between faces includes that of their potentials, and spectra wouldn't show it as it stands. Members can differ in their site and coverage, and their own records have the known errors."], "members": [{"member": "SiH4", "note": "3d5/2 of surface Mo bonded to H, 2 O and 10 Mo; its sort is unchecked against measurements", "r²SCAN": 0.28, "RPBE": 0.24, "PBEsol": 0.23}, {"member": "SiH2Cl2", "note": "3d5/2 of surface Mo bonded to O and 10 Mo, and to Cl of the species; its sort is unchecked against measurements", "r²SCAN": 0.21, "RPBE": 0.16, "PBEsol": 0.16}, {"member": "SiHCl3", "note": "3d5/2 of surface Mo bonded to O and 10 Mo, and to Cl of the species; its sort is unchecked against measurements", "r²SCAN": 0.21, "RPBE": 0.16, "PBEsol": 0.16}, {"member": "SiCl4", "note": "3d5/2 of surface Mo bonded to O and 10 Mo, and to Cl of the species; its sort is unchecked against measurements", "r²SCAN": 0.21, "RPBE": 0.16, "PBEsol": 0.17}], "agreement": {"margin": 0.1, "all methods": {"on_each_member's_sign": {"agree": 4, "disagree": 0}, "on_each_pair's_order": {"agree": 0, "disagree": 0, "too_close_to_tell": 6}}, "RPBE against r²SCAN": {"on_each_member's_sign": {"agree": 4, "disagree": 0}, "on_each_pair's_order": {"agree": 0, "disagree": 0, "too_close_to_tell": 6}, "mean_difference": -0.0475, "mean_absolute_difference_as_percent_of_the_mean_size": 20.9, "mean_absolute_difference_in_changes_between_members_as_percent_of_their_mean_size": null}, "PBEsol against r²SCAN": {"on_each_member's_sign": {"agree": 4, "disagree": 0}, "on_each_pair's_order": {"agree": 0, "disagree": 0, "too_close_to_tell": 6}, "mean_difference": -0.0475, "mean_absolute_difference_as_percent_of_the_mean_size": 20.9, "mean_absolute_difference_in_changes_between_members_as_percent_of_their_mean_size": null}}}, {"quantity": "Cl 2p3/2 binding energy from the Fermi level, in eV", "methods_and_checks": ["Plane-wave PAW DFT in VASP 6.6.1, as the difference of total energies with and without a core hole, corrected on a surface for the hole's periodic images. Each functional takes the same structure, which r²SCAN+rVV10 in our DFT code relaxed, mostly from a learned potential's proposal. Each element's binding energies are tied to one measured line, so the functionals' agreement on their size shows little, and it's their changes between members that test them. The runs have a frozen core, and on our test molecules r²SCAN's 2p shifts of Al, Si, P and S were on average 6 to 7% larger than all-electron PySCF's, by up to 0.6 eV, and some metals' were off by as large a share or more. A small shift whose initial- and final-state parts nearly cancel can be off by a larger one. A member with unlike atoms of an element gives the sort that its note names. Unless the quantity names an element, that atom can be of another element from one member to the next, as the one that binds comes first. Outside metals each face has its own zero, its vacuum level, so a change of binding energy between faces includes that of their potentials, and spectra wouldn't show it as it stands. Members can differ in their site and coverage, and their own records have the known errors."], "members": [{"member": "SiH2Cl2", "note": "2p3/2 of Cl, bonded to 3 Mo of the surface; its sort is unchecked against measurements", "r²SCAN": 199.08, "RPBE": 199.12, "PBEsol": 199.17}, {"member": "SiHCl3", "note": "2p3/2 of Cl, bonded to 3 Mo of the surface; its sort is unchecked against measurements", "r²SCAN": 199.09, "RPBE": 199.13, "PBEsol": 199.18}, {"member": "SiCl4", "note": "2p3/2 of Cl, bonded to 3 Mo of the surface; its sort is unchecked against measurements", "r²SCAN": 199.09, "RPBE": 199.13, "PBEsol": 199.19}], "agreement": {"margin": 0.1, "all methods": {"on_each_member's_sign": {"agree": 3, "disagree": 0}, "on_each_pair's_order": {"agree": 0, "disagree": 0, "too_close_to_tell": 3}}, "RPBE against r²SCAN": {"on_each_member's_sign": {"agree": 3, "disagree": 0}, "on_each_pair's_order": {"agree": 0, "disagree": 0, "too_close_to_tell": 3}, "mean_difference": 0.04, "mean_absolute_difference_as_percent_of_the_mean_size": 0.0, "mean_absolute_difference_in_changes_between_members_as_percent_of_their_mean_size": null}, "PBEsol against r²SCAN": {"on_each_member's_sign": {"agree": 3, "disagree": 0}, "on_each_pair's_order": {"agree": 0, "disagree": 0, "too_close_to_tell": 3}, "mean_difference": 0.0933, "mean_absolute_difference_as_percent_of_the_mean_size": 0.0, "mean_absolute_difference_in_changes_between_members_as_percent_of_their_mean_size": null}}}]}